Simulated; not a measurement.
{"material": "amorphous P₀.₇Lu₀.₃O₂.₂ on GaN", "family": "amorphous insulators on GaN and silicon carbide", "design": {"channel": "GaN", "host": "P", "guest": "Lu", "share": 0.3, "nitrogen": 0}, "what": "one periodic stack of amorphous P₀.₇Lu₀.₃O₂.₂ and GaN(0001), with two interfaces", "formula": "Ga120Lu11H18N120O88P25", "method": "Quenched from the melt with the learned potential PET-MAD, and partly relaxed in r²SCAN with the channel's inner planes held. The barriers use this stack's line-up, HSE06 edges for the channel, and dielectric-dependent PBE0 edges for the vibrating glass. The channel is two mirrored halves, whose backs are capped with hydrogen and face each other across a gap.", "check_against_measurements": {"summary": "Barriers for holes were compared with 18 photoemission values from three groups, mostly of simple oxides on GaN. A change of insulator within one group's values was 0.63 eV off, against 1.03 eV for predicting no change, but among the metal oxides alone it was hardly better than predicting no change. Barriers for electrons failed the same check (1.6 eV off, no better than no change), and oxynitrides, the interface's own dipole and the other properties are unchecked.", "properties": {"barrier for holes": {"bar": "missed, with an error in a change of 0.63 eV, where 0.5 was allowed and predicting no change gives 1.03", "least_change_taken_as_resolved": "0.65 eV"}}, "failed": {"barrier for electrons": "an error in a change of 1.63 eV, against a bar of 0.50 and 1.60 for predicting no change"}}, "known_limit": "Against 12 measured cases on GaN and SiC, ten of this method's conduction edges were within about 0.8 eV, as often high as low. MgO's was about 3 eV too low, and that of an oxide of Al and Ti 1.5 eV too high. So a change in the barrier for electrons between insulators was no better than predicting none.", "caveats": ["By our own rule, a cell is partly crystallised if its cations' strongest Bragg peak is over half a perfect crystal's. Glassy ones have 0.15 to 0.4 of it, and some lie between.", "The hybrid's gaps of these glasses can miss those of real films by about 2 eV either way. Silica's is 9.9 eV against a measured 8.9 (Afanas'ev and Stesmans, 2000), and MgO's barriers on GaN are 2.3 eV for holes and 0.1 for electrons, against a measured 1.2 and 2.8 (Supardan and colleagues, 2019)."], "quench_ps": 13.8, "partly_crystallised": false, "strongest_bragg_peak_of_the_cations": 0.279, "barriers_ev": {"electrons": 5.082, "holes": 0.931}, "r2scan_gap_at_one_k_point_ev": 1.002, "largest_force_left_ev_angstrom": 0.096, "structure_from_learned_potential": {"lattice_angstrom": [[9.567, 5.524, 0.0], [-9.567, 5.524, 0.0], [0.0, 0.0, 47.455]], "sites_fractional": [["Ga", 0.9939, 0.5042, 0.5908], ["Ga", 0.1675, 0.8349, 0.5904], ["Ga", 0.0055, 0.0095, 0.5924], ["Ga", 0.164, 0.3356, 0.5892], ["Ga", 0.3328, 0.6672, 0.5886], ["Ga", 0.3265, 0.1596, 0.5918], ["Ga", 0.5007, 0.4998, 0.5926], ["Ga", 0.6623, 0.8333, 0.5909], ["Ga", 0.4994, 0.9957, 0.5916], ["Ga", 0.6661, 0.3343, 0.5925], ["Ga", 0.8344, 0.6701, 0.5904], ["Ga", 0.8318, 0.1729, 0.5912], ["N", 0.1653, 0.6661, 0.577], ["N", 0.3357, 0.9983, 0.5778], ["N", 0.1652, 0.1698, 0.577], ["N", 0.3344, 0.4987, 0.5781], ["N", 0.5005, 0.8333, 0.5759], ["N", 0.4945, 0.3295, 0.5796], ["N", 0.6662, 0.668, 0.5787], ["N", 0.8336, 0.0021, 0.5797], ["N", 0.6633, 0.1638, 0.5782], ["N", 0.8294, 0.5038, 0.5765], ["N", 0.0013, 0.8417, 0.5783], ["N", 0.9976, 0.3391, 0.5775], ["Ga", 0.1661, 0.6662, 0.5361], ["Ga", 0.3342, 0.9997, 0.5366], ["Ga", 0.1664, 0.1664, 0.5361], ["Ga", 0.3341, 0.4997, 0.5364], ["Ga", 0.5005, 0.8341, 0.5357], ["Ga", 0.4994, 0.3326, 0.5374], ["Ga", 0.6666, 0.6667, 0.5368], ["Ga", 0.8337, 0.0003, 0.5371], ["Ga", 0.666, 0.1661, 0.5369], ["Ga", 0.8327, 0.5002, 0.5361], ["Ga", 0.0003, 0.8348, 0.5366], ["Ga", 0.9994, 0.3345, 0.5363], ["N", 0.0, 0.5, 0.523], ["N", 0.1667, 0.8333, 0.523], ["N", 0.0, 0.0, 0.523], ["N", 0.1667, 0.3333, 0.523], ["N", 0.3333, 0.6667, 0.523], ["N", 0.3333, 0.1667, 0.523], ["N", 0.5, 0.5, 0.523], ["N", 0.6667, 0.8333, 0.523], ["N", 0.5, 0.0, 0.523], ["N", 0.6667, 0.3333, 0.523], ["N", 0.8333, 0.6667, 0.523], ["N", 0.8333, 0.1667, 0.523], ["Ga", 0.0, 0.5, 0.4818], ["Ga", 0.1667, 0.8333, 0.4818], ["Ga", 0.0, 0.0, 0.4818], ["Ga", 0.1667, 0.3333, 0.4818], ["Ga", 0.3333, 0.6667, 0.4818], ["Ga", 0.3333, 0.1667, 0.4818], ["Ga", 0.5, 0.5, 0.4818], ["Ga", 0.6667, 0.8333, 0.4818], ["Ga", 0.5, 0.0, 0.4818], ["Ga", 0.6667, 0.3333, 0.4818], ["Ga", 0.8333, 0.6667, 0.4818], ["Ga", 0.8333, 0.1667, 0.4818], ["N", 0.1667, 0.6667, 0.4683], ["N", 0.3333, 1.0, 0.4683], ["N", 0.1667, 0.1667, 0.4683], ["N", 0.3333, 0.5, 0.4683], ["N", 0.5, 0.8333, 0.4683], ["N", 0.5, 0.3333, 0.4683], ["N", 0.6667, 0.6667, 0.4683], ["N", 0.8333, 1.0, 0.4683], ["N", 0.6667, 0.1667, 0.4683], ["N", 0.8333, 0.5, 0.4683], ["N", 0.0, 0.8333, 0.4683], ["N", 1.0, 0.3333, 0.4683], ["Ga", 0.1667, 0.6667, 0.4271], ["Ga", 0.3333, 1.0, 0.4271], ["Ga", 0.1667, 0.1667, 0.4271], ["Ga", 0.3333, 0.5, 0.4271], ["Ga", 0.5, 0.8333, 0.4271], ["Ga", 0.5, 0.3333, 0.4271], ["Ga", 0.6667, 0.6667, 0.4271], ["Ga", 0.8333, 1.0, 0.4271], ["Ga", 0.6667, 0.1667, 0.4271], ["Ga", 0.8333, 0.5, 0.4271], ["Ga", 0.0, 0.8333, 0.4271], ["Ga", 1.0, 0.3333, 0.4271], ["N", 0.0, 0.5, 0.4136], ["N", 0.1667, 0.8333, 0.4136], ["N", 0.0, 0.0, 0.4136], ["N", 0.1667, 0.3333, 0.4136], ["N", 0.3333, 0.6667, 0.4136], ["N", 0.3333, 0.1667, 0.4136], ["N", 0.5, 0.5, 0.4136], ["N", 0.6667, 0.8333, 0.4136], ["N", 0.5, 0.0, 0.4136], ["N", 0.6667, 0.3333, 0.4136], ["N", 0.8333, 0.6667, 0.4136], ["N", 0.8333, 0.1667, 0.4136], ["Ga", 0.0, 0.5, 0.3723], ["Ga", 0.1667, 0.8333, 0.3723], ["Ga", 0.0, 0.0, 0.3723], ["Ga", 0.1667, 0.3333, 0.3723], ["Ga", 0.3333, 0.6667, 0.3723], ["Ga", 0.3333, 0.1667, 0.3723], ["Ga", 0.5, 0.5, 0.3723], ["Ga", 0.6667, 0.8333, 0.3723], ["Ga", 0.5, 0.0, 0.3723], ["Ga", 0.6667, 0.3333, 0.3723], ["Ga", 0.8333, 0.6667, 0.3723], ["Ga", 0.8333, 0.1667, 0.3723], ["N", 0.1667, 0.6667, 0.3588], ["N", 0.3333, 1.0, 0.3588], ["N", 0.1667, 0.1667, 0.3588], ["N", 0.3333, 0.5, 0.3588], ["N", 0.5, 0.8333, 0.3588], ["N", 0.5, 0.3333, 0.3588], ["N", 0.6667, 0.6667, 0.3588], ["N", 0.8333, 1.0, 0.3588], ["N", 0.6667, 0.1667, 0.3588], ["N", 0.8333, 0.5, 0.3588], ["N", 0.0, 0.8333, 0.3588], ["N", 1.0, 0.3333, 0.3588], ["H", 0.3333, 1.0, 0.3373], ["H", 0.1667, 0.1667, 0.3373], ["H", 0.3333, 0.5, 0.3373], ["H", 0.5, 0.8333, 0.3373], ["H", 0.6667, 0.6667, 0.3373], ["H", 0.6667, 0.1667, 0.3373], ["H", 0.8333, 0.5, 0.3373], ["H", 0.0, 0.8333, 0.3373], ["H", 1.0, 0.3333, 0.3373], ["Ga", 0.0018, 0.5023, 0.0012], ["Ga", 0.1721, 0.8345, 0.9985], ["Ga", 0.0039, 0.002, 0.0004], ["Ga", 0.1644, 0.3388, 0.0019], ["Ga", 0.3426, 0.671, 0.0001], ["Ga", 0.328, 0.1703, 0.9998], ["Ga", 0.5009, 0.5023, 0.0063], ["Ga", 0.6693, 0.839, 0.0011], ["Ga", 0.5027, 0.9969, 0.9994], ["Ga", 0.6686, 0.3336, 0.002], ["Ga", 0.8373, 0.6672, 0.0005], ["Ga", 0.8425, 0.1698, 0.9998], ["N", 0.1728, 0.6685, 0.0125], ["N", 0.3366, 0.0055, 0.0116], ["N", 0.1648, 0.1715, 0.0145], ["N", 0.3353, 0.5017, 0.0144], ["N", 0.5038, 0.8366, 0.0158], ["N", 0.4991, 0.3332, 0.0133], ["N", 0.6703, 0.6693, 0.0126], ["N", 0.8384, 0.0014, 0.0137], ["N", 0.6702, 0.1659, 0.0121], ["N", 0.8328, 0.5007, 0.0145], ["N", 0.0043, 0.8332, 0.0129], ["N", 0.998, 0.3379, 0.0155], ["Ga", 0.1679, 0.6672, 0.0543], ["Ga", 0.334, 0.0004, 0.0539], ["Ga", 0.1661, 0.1671, 0.0552], ["Ga", 0.3321, 0.5004, 0.0558], ["Ga", 0.5004, 0.8339, 0.0556], ["Ga", 0.4994, 0.3317, 0.0555], ["Ga", 0.6687, 0.6688, 0.0553], ["Ga", 0.8345, 0.0008, 0.0548], ["Ga", 0.6674, 0.1654, 0.0543], ["Ga", 0.8337, 0.5002, 0.0553], ["Ga", 0.0014, 0.8337, 0.0545], ["Ga", 0.999, 0.3336, 0.0556], ["N", 0.0, 0.5, 0.0682], ["N", 0.1667, 0.8333, 0.0682], ["N", 0.0, 0.0, 0.0682], ["N", 0.1667, 0.3333, 0.0682], ["N", 0.3333, 0.6667, 0.0682], ["N", 0.3333, 0.1667, 0.0682], ["N", 0.5, 0.5, 0.0682], ["N", 0.6667, 0.8333, 0.0682], ["N", 0.5, 0.0, 0.0682], ["N", 0.6667, 0.3333, 0.0682], ["N", 0.8333, 0.6667, 0.0682], ["N", 0.8333, 0.1667, 0.0682], ["Ga", 0.0, 0.5, 0.1095], ["Ga", 0.1667, 0.8333, 0.1095], ["Ga", 0.0, 0.0, 0.1095], ["Ga", 0.1667, 0.3333, 0.1095], ["Ga", 0.3333, 0.6667, 0.1095], ["Ga", 0.3333, 0.1667, 0.1095], ["Ga", 0.5, 0.5, 0.1095], ["Ga", 0.6667, 0.8333, 0.1095], ["Ga", 0.5, 0.0, 0.1095], ["Ga", 0.6667, 0.3333, 0.1095], ["Ga", 0.8333, 0.6667, 0.1095], ["Ga", 0.8333, 0.1667, 0.1095], ["N", 0.1667, 0.6667, 0.1229], ["N", 0.3333, 1.0, 0.1229], ["N", 0.1667, 0.1667, 0.1229], ["N", 0.3333, 0.5, 0.1229], ["N", 0.5, 0.8333, 0.1229], ["N", 0.5, 0.3333, 0.1229], ["N", 0.6667, 0.6667, 0.1229], ["N", 0.8333, 1.0, 0.1229], ["N", 0.6667, 0.1667, 0.1229], ["N", 0.8333, 0.5, 0.1229], ["N", 0.0, 0.8333, 0.1229], ["N", 1.0, 0.3333, 0.1229], ["Ga", 0.1667, 0.6667, 0.1642], ["Ga", 0.3333, 1.0, 0.1642], ["Ga", 0.1667, 0.1667, 0.1642], ["Ga", 0.3333, 0.5, 0.1642], ["Ga", 0.5, 0.8333, 0.1642], ["Ga", 0.5, 0.3333, 0.1642], ["Ga", 0.6667, 0.6667, 0.1642], ["Ga", 0.8333, 1.0, 0.1642], ["Ga", 0.6667, 0.1667, 0.1642], ["Ga", 0.8333, 0.5, 0.1642], ["Ga", 0.0, 0.8333, 0.1642], ["Ga", 1.0, 0.3333, 0.1642], ["N", 0.0, 0.5, 0.1777], ["N", 0.1667, 0.8333, 0.1777], ["N", 0.0, 0.0, 0.1777], ["N", 0.1667, 0.3333, 0.1777], ["N", 0.3333, 0.6667, 0.1777], ["N", 0.3333, 0.1667, 0.1777], ["N", 0.5, 0.5, 0.1777], ["N", 0.6667, 0.8333, 0.1777], ["N", 0.5, 0.0, 0.1777], ["N", 0.6667, 0.3333, 0.1777], ["N", 0.8333, 0.6667, 0.1777], ["N", 0.8333, 0.1667, 0.1777], ["Ga", 0.0, 0.5, 0.2189], ["Ga", 0.1667, 0.8333, 0.2189], ["Ga", 0.0, 0.0, 0.2189], ["Ga", 0.1667, 0.3333, 0.2189], ["Ga", 0.3333, 0.6667, 0.2189], ["Ga", 0.3333, 0.1667, 0.2189], ["Ga", 0.5, 0.5, 0.2189], ["Ga", 0.6667, 0.8333, 0.2189], ["Ga", 0.5, 0.0, 0.2189], ["Ga", 0.6667, 0.3333, 0.2189], ["Ga", 0.8333, 0.6667, 0.2189], ["Ga", 0.8333, 0.1667, 0.2189], ["N", 0.1667, 0.6667, 0.2324], ["N", 0.3333, 1.0, 0.2324], ["N", 0.1667, 0.1667, 0.2324], ["N", 0.3333, 0.5, 0.2324], ["N", 0.5, 0.8333, 0.2324], ["N", 0.5, 0.3333, 0.2324], ["N", 0.6667, 0.6667, 0.2324], ["N", 0.8333, 1.0, 0.2324], ["N", 0.6667, 0.1667, 0.2324], ["N", 0.8333, 0.5, 0.2324], ["N", 0.0, 0.8333, 0.2324], ["N", 1.0, 0.3333, 0.2324], ["H", 0.3333, 1.0, 0.2539], ["H", 0.1667, 0.1667, 0.2539], ["H", 0.3333, 0.5, 0.2539], ["H", 0.5, 0.8333, 0.2539], ["H", 0.6667, 0.6667, 0.2539], ["H", 0.6667, 0.1667, 0.2539], ["H", 0.8333, 0.5, 0.2539], ["H", 0.0, 0.8333, 0.2539], ["H", 1.0, 0.3333, 0.2539], ["O", 0.1361, 0.3096, 0.628], ["O", 0.4858, 0.5442, 0.7781], ["O", 0.0984, 0.8298, 0.7253], ["P", 0.4876, 0.8093, 0.6407], ["O", 0.0237, 0.6988, 0.9237], ["O", 0.1485, 0.3968, 0.9665], ["O", 0.5345, 0.5126, 0.6311], ["P", 0.1951, 0.7759, 0.9304], ["O", 0.8564, 0.3489, 0.6854], ["P", 0.0, 0.2029, 0.6421], ["O", 0.9498, 0.1932, 0.7921], ["O", 0.1996, 0.8366, 0.9601], ["P", 0.643, 0.3619, 0.9326], ["Lu", 0.7823, 0.1739, 0.7665], ["O", 0.1974, 0.0634, 0.9184], ["O", 0.9669, 0.917, 0.7532], ["O", 0.6494, 0.3303, 0.9634], ["P", 0.0278, 0.2431, 0.8203], ["O", 0.6474, 0.6667, 0.6748], ["P", 0.6011, 0.634, 0.856], ["O", 0.7089, 0.3431, 0.6281], ["O", 0.6493, 0.5724, 0.8332], ["O", 0.6538, 0.982, 0.7869], ["Lu", 0.3566, 0.291, 0.7074], ["O", 0.6213, 0.8626, 0.7208], ["P", 0.7974, 0.2771, 0.8319], ["O", 0.4255, 0.6914, 0.9656], ["O", 0.9066, 0.1868, 0.9633], ["O", 0.4587, 0.7888, 0.6721], ["O", 0.4368, 0.9423, 0.8113], ["O", 0.2607, 0.6336, 0.7217], ["P", 0.1321, 0.6654, 0.8418], ["O", 0.9769, 0.5376, 0.6288], ["Lu", 0.3567, 0.6772, 0.8901], ["O", 0.4079, 0.7682, 0.7726], ["O", 0.4077, 0.0687, 0.8525], ["O", 0.7228, 0.122, 0.8383], ["O", 0.5335, 0.7777, 0.8161], ["O", 0.9977, 0.6888, 0.672], ["O", 0.4868, 0.192, 0.7082], ["O", 0.958, 0.9186, 0.7007], ["O", 0.9986, 0.3593, 0.9219], ["O", 0.8405, 0.8722, 0.7978], ["O", 0.6756, 0.8657, 0.9627], ["O", 0.5476, 0.5125, 0.7293], ["P", 0.3807, 0.9275, 0.8424], ["P", 0.0069, 0.3895, 0.6865], ["Lu", 0.7652, 0.9515, 0.8292], ["O", 0.8698, 0.2011, 0.6304], ["O", 0.5227, 0.8229, 0.9194], ["O", 0.2049, 0.6287, 0.8194], ["P", 0.4776, 0.4536, 0.9023], ["O", 0.381, 0.932, 0.7207], ["Lu", 0.469, 0.6555, 0.7079], ["O", 0.8414, 0.6557, 0.961], ["O", 0.049, 0.0009, 0.9629], ["O", 0.7005, 0.789, 0.8605], ["O", 0.1602, 0.6271, 0.8709], ["O", 0.9616, 0.3315, 0.8353], ["O", 0.7825, 0.3128, 0.8003], ["O", 0.7686, 0.9902, 0.6785], ["P", 0.713, 0.0027, 0.7068], ["P", 0.1623, 0.1156, 0.9441], ["O", 0.8757, 0.7043, 0.6301], ["O", 0.4047, 0.3111, 0.8894], ["P", 0.0327, 0.2963, 0.9451], ["O", 0.1039, 0.2098, 0.9332], ["O", 0.9156, 0.7021, 0.7838], ["O", 0.3666, 0.6788, 0.6267], ["O", 0.4494, 0.1499, 0.6458], ["Lu", 0.2061, 0.7782, 0.6952], ["O", 0.4052, 0.4841, 0.6774], ["P", 0.8663, 0.7986, 0.7741], ["O", 0.1821, 0.3451, 0.818], ["P", 0.5067, 0.8627, 0.7943], ["O", 0.1662, 0.4806, 0.7656], ["O", 0.3915, 0.515, 0.9117], ["O", 0.4376, 0.8606, 0.8619], ["O", 0.6321, 0.8222, 0.631], ["O", 0.503, 0.9513, 0.9617], ["O", 0.5844, 0.2364, 0.9144], ["Lu", 0.3813, 0.1066, 0.8947], ["O", 0.6624, 0.4667, 0.7727], ["O", 0.1193, 0.5242, 0.6755], ["O", 0.2836, 0.4265, 0.7262], ["O", 0.617, 0.0729, 0.6984], ["O", 0.582, 0.4146, 0.6758], ["P", 0.1899, 0.485, 0.7346], ["O", 0.4461, 0.5904, 0.8557], ["P", 0.5441, 0.5177, 0.6632], ["P", 0.5053, 0.0755, 0.7213], ["O", 0.2221, 0.0658, 0.624], ["O", 0.2315, 0.6635, 0.9293], ["O", 0.494, 0.9446, 0.6299], ["O", 0.5825, 0.1238, 0.7488], ["O", 0.798, 0.477, 0.9238], ["O", 0.0177, 0.2551, 0.6739], ["O", 0.9725, 0.5251, 0.9632], ["O", 0.5567, 0.4406, 0.9309], ["P", 0.9984, 0.676, 0.6405], ["O", 0.9764, 0.0519, 0.6375], ["O", 0.7568, 0.367, 0.8484], ["O", 0.2689, 0.1938, 0.6693], ["O", 0.0398, 0.3873, 0.7199], ["O", 0.2158, 0.8373, 0.841], ["O", 0.9822, 0.1149, 0.8387], ["P", 0.5305, 0.8329, 0.9507], ["O", 0.6123, 0.5597, 0.8855], ["O", 0.2758, 0.8874, 0.9089], ["O", 0.1372, 0.7915, 0.6281], ["O", 0.2429, 0.9568, 0.6711], ["O", 0.1783, 0.0929, 0.7269], ["O", 0.724, 0.7108, 0.7569], ["Lu", 0.7905, 0.5211, 0.8125], ["P", 0.0598, 0.9433, 0.7248], ["P", 0.5998, 0.5474, 0.7598], ["O", 0.9835, 0.6246, 0.8358], ["Lu", 0.6474, 0.2673, 0.6664], ["O", 0.2969, 0.2029, 0.9624], ["P", 0.9123, 0.5906, 0.9439], ["Lu", 0.3232, 0.5539, 0.8002], ["O", 0.8206, 0.1053, 0.7272], ["P", 0.2963, 0.0889, 0.6536], ["Lu", 0.8394, 0.8541, 0.6645]]}, "structure_after_r2scan": {"lattice_angstrom": [[9.567, 5.524, 0.0], [-9.567, 5.524, 0.0], [0.0, 0.0, 47.455]], "sites_fractional": [["Ga", 0.9933, 0.501, 0.5908], ["Ga", 0.1657, 0.8321, 0.5905], ["Ga", 0.0143, 0.0065, 0.5944], ["Ga", 0.1637, 0.3316, 0.5898], ["Ga", 0.3326, 0.6659, 0.5883], ["Ga", 0.3346, 0.1573, 0.595], ["Ga", 0.5011, 0.4968, 0.592], ["Ga", 0.6649, 0.8327, 0.5911], ["Ga", 0.5023, 0.9951, 0.592], ["Ga", 0.6664, 0.3302, 0.5906], ["Ga", 0.8335, 0.6685, 0.5893], ["Ga", 0.8311, 0.1698, 0.5914], ["N", 0.1645, 0.663, 0.5767], ["N", 0.3367, 0.9956, 0.5786], ["N", 0.1721, 0.1694, 0.5779], ["N", 0.3339, 0.4968, 0.5784], ["N", 0.5021, 0.8323, 0.5761], ["N", 0.4961, 0.3284, 0.5788], ["N", 0.6654, 0.6664, 0.5782], ["N", 0.8384, 0.0006, 0.5802], ["N", 0.6642, 0.1585, 0.5767], ["N", 0.8294, 0.5015, 0.5762], ["N", 0.0012, 0.8377, 0.5775], ["N", 0.9981, 0.3367, 0.5776], ["Ga", 0.1658, 0.6659, 0.5362], ["Ga", 0.3345, 0.0001, 0.5372], ["Ga", 0.1675, 0.1661, 0.5371], ["Ga", 0.3336, 0.499, 0.5367], ["Ga", 0.5009, 0.8345, 0.5359], ["Ga", 0.4987, 0.3318, 0.5375], ["Ga", 0.6663, 0.6667, 0.5367], ["Ga", 0.8348, 0.0002, 0.5379], ["Ga", 0.6662, 0.1649, 0.5364], ["Ga", 0.8327, 0.5, 0.536], ["Ga", 0.0004, 0.835, 0.5366], ["Ga", 0.9995, 0.3342, 0.5366], ["N", 0.0, 0.5, 0.523], ["N", 0.1667, 0.8333, 0.523], ["N", 0.0, 0.0, 0.523], ["N", 0.1667, 0.3333, 0.523], ["N", 0.3333, 0.6667, 0.523], ["N", 0.3333, 0.1667, 0.523], ["N", 0.5, 0.5, 0.523], ["N", 0.6667, 0.8333, 0.523], ["N", 0.5, 0.0, 0.523], ["N", 0.6667, 0.3333, 0.523], ["N", 0.8333, 0.6667, 0.523], ["N", 0.8333, 0.1667, 0.523], ["Ga", 0.0, 0.5, 0.4818], ["Ga", 0.1667, 0.8333, 0.4818], ["Ga", 0.0, 0.0, 0.4818], ["Ga", 0.1667, 0.3333, 0.4818], ["Ga", 0.3333, 0.6667, 0.4818], ["Ga", 0.3333, 0.1667, 0.4818], ["Ga", 0.5, 0.5, 0.4818], ["Ga", 0.6667, 0.8333, 0.4818], ["Ga", 0.5, 0.0, 0.4818], ["Ga", 0.6667, 0.3333, 0.4818], ["Ga", 0.8333, 0.6667, 0.4818], ["Ga", 0.8333, 0.1667, 0.4818], ["N", 0.1667, 0.6667, 0.4683], ["N", 0.3333, 1.0, 0.4683], ["N", 0.1667, 0.1667, 0.4683], ["N", 0.3333, 0.5, 0.4683], ["N", 0.5, 0.8333, 0.4683], ["N", 0.5, 0.3333, 0.4683], ["N", 0.6667, 0.6667, 0.4683], ["N", 0.8333, 1.0, 0.4683], ["N", 0.6667, 0.1667, 0.4683], ["N", 0.8333, 0.5, 0.4683], ["N", 0.0, 0.8333, 0.4683], ["N", 1.0, 0.3333, 0.4683], ["Ga", 0.1667, 0.6667, 0.4271], ["Ga", 0.3333, 1.0, 0.4271], ["Ga", 0.1667, 0.1667, 0.4271], ["Ga", 0.3333, 0.5, 0.4271], ["Ga", 0.5, 0.8333, 0.4271], ["Ga", 0.5, 0.3333, 0.4271], ["Ga", 0.6667, 0.6667, 0.4271], ["Ga", 0.8333, 1.0, 0.4271], ["Ga", 0.6667, 0.1667, 0.4271], ["Ga", 0.8333, 0.5, 0.4271], ["Ga", 0.0, 0.8333, 0.4271], ["Ga", 1.0, 0.3333, 0.4271], ["N", 0.0, 0.5, 0.4136], ["N", 0.1667, 0.8333, 0.4136], ["N", 0.0, 0.0, 0.4136], ["N", 0.1667, 0.3333, 0.4136], ["N", 0.3333, 0.6667, 0.4136], ["N", 0.3333, 0.1667, 0.4136], ["N", 0.5, 0.5, 0.4136], ["N", 0.6667, 0.8333, 0.4136], ["N", 0.5, 0.0, 0.4136], ["N", 0.6667, 0.3333, 0.4136], ["N", 0.8333, 0.6667, 0.4136], ["N", 0.8333, 0.1667, 0.4136], ["Ga", 0.0, 0.5, 0.3723], ["Ga", 0.1667, 0.8333, 0.3723], ["Ga", 0.0, 0.0, 0.3723], ["Ga", 0.1667, 0.3333, 0.3723], ["Ga", 0.3333, 0.6667, 0.3723], ["Ga", 0.3333, 0.1667, 0.3723], ["Ga", 0.5, 0.5, 0.3723], ["Ga", 0.6667, 0.8333, 0.3723], ["Ga", 0.5, 0.0, 0.3723], ["Ga", 0.6667, 0.3333, 0.3723], ["Ga", 0.8333, 0.6667, 0.3723], ["Ga", 0.8333, 0.1667, 0.3723], ["N", 0.1667, 0.6667, 0.3588], ["N", 0.3333, 1.0, 0.3588], ["N", 0.1667, 0.1667, 0.3588], ["N", 0.3333, 0.5, 0.3588], ["N", 0.5, 0.8333, 0.3588], ["N", 0.5, 0.3333, 0.3588], ["N", 0.6667, 0.6667, 0.3588], ["N", 0.8333, 1.0, 0.3588], ["N", 0.6667, 0.1667, 0.3588], ["N", 0.8333, 0.5, 0.3588], ["N", 0.0, 0.8333, 0.3588], ["N", 1.0, 0.3333, 0.3588], ["H", 0.3333, 1.0, 0.3373], ["H", 0.1667, 0.1667, 0.3373], ["H", 0.3333, 0.5, 0.3373], ["H", 0.5, 0.8333, 0.3373], ["H", 0.6667, 0.6667, 0.3373], ["H", 0.6667, 0.1667, 0.3373], ["H", 0.8333, 0.5, 0.3373], ["H", 0.0, 0.8333, 0.3373], ["H", 1.0, 0.3333, 0.3373], ["Ga", 0.9998, 0.5007, 0.0009], ["Ga", 0.1699, 0.8332, 0.9984], ["Ga", 0.0016, 0.0, 0.0003], ["Ga", 0.1628, 0.3374, 0.0014], ["Ga", 0.3412, 0.6694, 0.9999], ["Ga", 0.3257, 0.168, 0.9987], ["Ga", 0.4993, 0.5024, 0.0048], ["Ga", 0.6679, 0.8386, 0.0005], ["Ga", 0.5007, 0.9951, 0.9989], ["Ga", 0.6669, 0.3315, 0.0016], ["Ga", 0.8355, 0.6653, 0.0], ["Ga", 0.8413, 0.1689, 0.9991], ["N", 0.1711, 0.6672, 0.0123], ["N", 0.3352, 0.0044, 0.0116], ["N", 0.1639, 0.1702, 0.0142], ["N", 0.3335, 0.5001, 0.0144], ["N", 0.5025, 0.8355, 0.0158], ["N", 0.497, 0.3325, 0.0127], ["N", 0.6692, 0.6687, 0.0124], ["N", 0.8371, 0.001, 0.0136], ["N", 0.6689, 0.1638, 0.0121], ["N", 0.8308, 0.499, 0.0145], ["N", 0.0022, 0.8314, 0.013], ["N", 0.997, 0.3368, 0.0153], ["Ga", 0.1676, 0.667, 0.0541], ["Ga", 0.3339, 0.0004, 0.0536], ["Ga", 0.166, 0.1671, 0.0548], ["Ga", 0.3321, 0.5002, 0.0555], ["Ga", 0.5003, 0.834, 0.0554], ["Ga", 0.499, 0.3318, 0.055], ["Ga", 0.6684, 0.6686, 0.0549], ["Ga", 0.8342, 0.0008, 0.0545], ["Ga", 0.6672, 0.1649, 0.054], ["Ga", 0.8334, 0.5, 0.0551], ["Ga", 0.0009, 0.8333, 0.0543], ["Ga", 0.9988, 0.3335, 0.0554], ["N", 0.0, 0.5, 0.0682], ["N", 0.1667, 0.8333, 0.0682], ["N", 0.0, 0.0, 0.0682], ["N", 0.1667, 0.3333, 0.0682], ["N", 0.3333, 0.6667, 0.0682], ["N", 0.3333, 0.1667, 0.0682], ["N", 0.5, 0.5, 0.0682], ["N", 0.6667, 0.8333, 0.0682], ["N", 0.5, 0.0, 0.0682], ["N", 0.6667, 0.3333, 0.0682], ["N", 0.8333, 0.6667, 0.0682], ["N", 0.8333, 0.1667, 0.0682], ["Ga", 0.0, 0.5, 0.1095], ["Ga", 0.1667, 0.8333, 0.1095], ["Ga", 0.0, 0.0, 0.1095], ["Ga", 0.1667, 0.3333, 0.1095], ["Ga", 0.3333, 0.6667, 0.1095], ["Ga", 0.3333, 0.1667, 0.1095], ["Ga", 0.5, 0.5, 0.1095], ["Ga", 0.6667, 0.8333, 0.1095], ["Ga", 0.5, 0.0, 0.1095], ["Ga", 0.6667, 0.3333, 0.1095], ["Ga", 0.8333, 0.6667, 0.1095], ["Ga", 0.8333, 0.1667, 0.1095], ["N", 0.1667, 0.6667, 0.1229], ["N", 0.3333, 1.0, 0.1229], ["N", 0.1667, 0.1667, 0.1229], ["N", 0.3333, 0.5, 0.1229], ["N", 0.5, 0.8333, 0.1229], ["N", 0.5, 0.3333, 0.1229], ["N", 0.6667, 0.6667, 0.1229], ["N", 0.8333, 1.0, 0.1229], ["N", 0.6667, 0.1667, 0.1229], ["N", 0.8333, 0.5, 0.1229], ["N", 0.0, 0.8333, 0.1229], ["N", 1.0, 0.3333, 0.1229], ["Ga", 0.1667, 0.6667, 0.1642], ["Ga", 0.3333, 1.0, 0.1642], ["Ga", 0.1667, 0.1667, 0.1642], ["Ga", 0.3333, 0.5, 0.1642], ["Ga", 0.5, 0.8333, 0.1642], ["Ga", 0.5, 0.3333, 0.1642], ["Ga", 0.6667, 0.6667, 0.1642], ["Ga", 0.8333, 1.0, 0.1642], ["Ga", 0.6667, 0.1667, 0.1642], ["Ga", 0.8333, 0.5, 0.1642], ["Ga", 0.0, 0.8333, 0.1642], ["Ga", 1.0, 0.3333, 0.1642], ["N", 0.0, 0.5, 0.1777], ["N", 0.1667, 0.8333, 0.1777], ["N", 0.0, 0.0, 0.1777], ["N", 0.1667, 0.3333, 0.1777], ["N", 0.3333, 0.6667, 0.1777], ["N", 0.3333, 0.1667, 0.1777], ["N", 0.5, 0.5, 0.1777], ["N", 0.6667, 0.8333, 0.1777], ["N", 0.5, 0.0, 0.1777], ["N", 0.6667, 0.3333, 0.1777], ["N", 0.8333, 0.6667, 0.1777], ["N", 0.8333, 0.1667, 0.1777], ["Ga", 0.0, 0.5, 0.2189], ["Ga", 0.1667, 0.8333, 0.2189], ["Ga", 0.0, 0.0, 0.2189], ["Ga", 0.1667, 0.3333, 0.2189], ["Ga", 0.3333, 0.6667, 0.2189], ["Ga", 0.3333, 0.1667, 0.2189], ["Ga", 0.5, 0.5, 0.2189], ["Ga", 0.6667, 0.8333, 0.2189], ["Ga", 0.5, 0.0, 0.2189], ["Ga", 0.6667, 0.3333, 0.2189], ["Ga", 0.8333, 0.6667, 0.2189], ["Ga", 0.8333, 0.1667, 0.2189], ["N", 0.1667, 0.6667, 0.2324], ["N", 0.3333, 1.0, 0.2324], ["N", 0.1667, 0.1667, 0.2324], ["N", 0.3333, 0.5, 0.2324], ["N", 0.5, 0.8333, 0.2324], ["N", 0.5, 0.3333, 0.2324], ["N", 0.6667, 0.6667, 0.2324], ["N", 0.8333, 1.0, 0.2324], ["N", 0.6667, 0.1667, 0.2324], ["N", 0.8333, 0.5, 0.2324], ["N", 0.0, 0.8333, 0.2324], ["N", 1.0, 0.3333, 0.2324], ["H", 0.3333, 1.0, 0.2539], ["H", 0.1667, 0.1667, 0.2539], ["H", 0.3333, 0.5, 0.2539], ["H", 0.5, 0.8333, 0.2539], ["H", 0.6667, 0.6667, 0.2539], ["H", 0.6667, 0.1667, 0.2539], ["H", 0.8333, 0.5, 0.2539], ["H", 0.0, 0.8333, 0.2539], ["H", 1.0, 0.3333, 0.2539], ["O", 0.1294, 0.2959, 0.6283], ["O", 0.4692, 0.5397, 0.7745], ["O", 0.0906, 0.8005, 0.7235], ["P", 0.4875, 0.8079, 0.6411], ["O", 0.0135, 0.6859, 0.9235], ["O", 0.1473, 0.3915, 0.9658], ["O", 0.5325, 0.5087, 0.6304], ["P", 0.1843, 0.768, 0.9312], ["O", 0.8381, 0.3311, 0.6831], ["P", 0.9922, 0.1929, 0.6427], ["O", 0.925, 0.1667, 0.7918], ["O", 0.1829, 0.8335, 0.96], ["P", 0.6337, 0.3464, 0.933], ["Lu", 0.7557, 0.1514, 0.7672], ["O", 0.1765, 0.0455, 0.9176], ["O", 0.959, 0.8791, 0.754], ["O", 0.6441, 0.3101, 0.9633], ["P", 0.0068, 0.2173, 0.8197], ["O", 0.6392, 0.6503, 0.6751], ["P", 0.5846, 0.6138, 0.8579], ["O", 0.6943, 0.3005, 0.6253], ["O", 0.6182, 0.5387, 0.8354], ["O", 0.6248, 0.9576, 0.7866], ["Lu", 0.3289, 0.256, 0.7077], ["O", 0.608, 0.8396, 0.7207], ["P", 0.7757, 0.2477, 0.8333], ["O", 0.428, 0.6855, 0.9661], ["O", 0.902, 0.1872, 0.9625], ["O", 0.4551, 0.777, 0.6721], ["O", 0.413, 0.9212, 0.8126], ["O", 0.2575, 0.6119, 0.7195], ["P", 0.1091, 0.6396, 0.8435], ["O", 0.9539, 0.5218, 0.6284], ["Lu", 0.3411, 0.661, 0.8913], ["O", 0.3772, 0.7468, 0.774], ["O", 0.3816, 0.0473, 0.8528], ["O", 0.7012, 0.0921, 0.8386], ["O", 0.5088, 0.7544, 0.8168], ["O", 0.9896, 0.6868, 0.6709], ["O", 0.4701, 0.1668, 0.703], ["O", 0.9502, 0.897, 0.7018], ["O", 0.0001, 0.3587, 0.921], ["O", 0.8076, 0.8361, 0.795], ["O", 0.674, 0.8698, 0.9623], ["O", 0.5252, 0.4695, 0.7292], ["P", 0.3556, 0.9049, 0.8435], ["P", 0.9897, 0.3783, 0.6856], ["Lu", 0.7472, 0.926, 0.8274], ["O", 0.8658, 0.195, 0.6302], ["O", 0.5157, 0.815, 0.9194], ["O", 0.1774, 0.5992, 0.8207], ["P", 0.4669, 0.4434, 0.9053], ["O", 0.3693, 0.9128, 0.719], ["Lu", 0.4646, 0.6309, 0.7071], ["O", 0.8319, 0.6438, 0.9608], ["O", 0.0337, 0.9949, 0.9625], ["O", 0.6904, 0.7681, 0.8597], ["O", 0.1438, 0.6072, 0.8726], ["O", 0.9402, 0.3025, 0.8357], ["O", 0.7584, 0.2868, 0.8019], ["O", 0.7619, 0.9718, 0.6796], ["P", 0.7015, 0.9815, 0.7074], ["P", 0.1493, 0.1039, 0.9433], ["O", 0.8708, 0.7011, 0.6288], ["O", 0.3898, 0.3016, 0.8921], ["P", 0.0306, 0.2934, 0.9444], ["O", 0.098, 0.2039, 0.9325], ["O", 0.8913, 0.6661, 0.7857], ["O", 0.3616, 0.6857, 0.6262], ["O", 0.4114, 0.1579, 0.6347], ["Lu", 0.2022, 0.757, 0.6926], ["O", 0.4051, 0.4518, 0.6772], ["P", 0.846, 0.7619, 0.7735], ["O", 0.16, 0.3218, 0.8162], ["P", 0.4795, 0.8396, 0.7955], ["O", 0.1515, 0.4633, 0.7638], ["O", 0.385, 0.5069, 0.9159], ["O", 0.4158, 0.8416, 0.863], ["O", 0.6277, 0.8143, 0.6308], ["O", 0.4904, 0.9415, 0.9616], ["O", 0.5734, 0.2233, 0.9141], ["Lu", 0.3656, 0.0956, 0.8945], ["O", 0.6274, 0.4353, 0.776], ["O", 0.1002, 0.5138, 0.674], ["O", 0.2535, 0.3906, 0.7239], ["O", 0.6062, 0.0513, 0.6975], ["O", 0.6042, 0.4084, 0.6708], ["P", 0.175, 0.4644, 0.7328], ["O", 0.4319, 0.5766, 0.8593], ["P", 0.5465, 0.5006, 0.6623], ["P", 0.4916, 0.0569, 0.7189], ["O", 0.1738, 0.0212, 0.6222], ["O", 0.2244, 0.6583, 0.9322], ["O", 0.5042, 0.9512, 0.6314], ["O", 0.5651, 0.1147, 0.7464], ["O", 0.7881, 0.4633, 0.9238], ["O", 0.0095, 0.2481, 0.6741], ["O", 0.9627, 0.5126, 0.963], ["O", 0.5481, 0.4255, 0.9332], ["P", 0.9875, 0.665, 0.6397], ["O", 0.9637, 0.0412, 0.6394], ["O", 0.7349, 0.3351, 0.8506], ["O", 0.2337, 0.1553, 0.6689], ["O", 0.0216, 0.3802, 0.7188], ["O", 0.1917, 0.8117, 0.8417], ["O", 0.9655, 0.0878, 0.8374], ["P", 0.5259, 0.828, 0.9505], ["O", 0.6011, 0.5473, 0.8881], ["O", 0.264, 0.8762, 0.9092], ["O", 0.1297, 0.7685, 0.627], ["O", 0.263, 0.9454, 0.6662], ["O", 0.17, 0.0612, 0.7281], ["O", 0.7142, 0.673, 0.7533], ["Lu", 0.7636, 0.4903, 0.815], ["P", 0.0498, 0.9119, 0.7255], ["P", 0.5778, 0.5179, 0.7594], ["O", 0.9594, 0.5971, 0.8384], ["Lu", 0.629, 0.2332, 0.6636], ["O", 0.2871, 0.1871, 0.9611], ["P", 0.9024, 0.5781, 0.9437], ["Lu", 0.3, 0.5339, 0.7991], ["O", 0.8044, 0.0851, 0.7283], ["P", 0.2668, 0.0647, 0.65], ["Lu", 0.8356, 0.8385, 0.6651]]}, "definitions": "The barrier for holes is the channel's valence edge less the insulator's, and that for electrons is the insulator's conduction edge less the channel's. By our own rule, the glass's valence edge passes over one filled level for every 20 anions, which in oxides usually puts it 0.2 to 0.7 eV under the highest, and with nitrogen can put it further. Its conduction edge passes over up to as many empty levels that are spread over fewer than ten atoms.", "run_times": ["r²SCAN and HSE06 on the channel's crystal (4 atoms): 11 s on 16 vCPUs (Intel Xeon).", "melt, quench and vibrations of the glass with PET-MAD, 6 runs (109 atoms): 2,898 to 3,067 s each on 4 vCPUs (AMD EPYC).", "r²SCAN relaxation of the glass in the DFT code, 6 runs (109 atoms): 310 to 985 s each on 16 vCPUs (Intel Xeon).", "levels of the glass in the DFT code, once with HSE06 and twice with dielectric-dependent PBE0, 6 runs (109 atoms): 480 to 812 s each on 16 vCPUs (Intel Xeon).", "melt and quench of the insulator on the channel with PET-MAD, 10 runs (292 atoms): 722 to 2,071 s each on 16 vCPUs (AMD EPYC, Intel Xeon).", "r²SCAN relaxation of the stack in the DFT code, 10 runs (382 atoms): 522 to 1,397 s each on 16 vCPUs (Intel Xeon)."]}